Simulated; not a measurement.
{"formula": "Cd3(SeO3)2Cl2", "space_group": "C2/m", "property": "spin–orbit splittings at the band edges", "method": {"name": "r²SCAN with spin–orbit coupling", "program": "dft", "known_error": "In our tests on 11 semiconductors with no atom heavier than tellurium, r²SCAN's split-off energies were typically 5% under the measured ones (in Carrier and Wei, arXiv:cond-mat/0403409), while its gaps are usually too narrow, and its spin splittings have had only one test against measurement (Sakano et al., arXiv:1205.3005)."}, "notes": ["The bands, and so the gap, were made self-consistent with spin–orbit coupling, with no atom moved.", "The crystal has an inversion, which with time reversal keeps every level twofold, so no band's spins are split.", "Coordinates of k are in the reciprocal axes of the conventional cell.", "The remaining notes are on the crystal's structure and ground state.", "The gap in r²SCAN is typically 20 to 30% too narrow, by our tests."], "values": {"r²SCAN_gap_without_the_coupling_eV": 3.5, "r²SCAN_gap_with_the_coupling_eV": 3.5, "valence_top_at": "near k = (0, 0.44, 0)", "conduction_bottom_at": "Γ", "valence_spin_splitting_meV": 0, "valence_spin_splitting_coefficient_α_eV_Å": 0, "conduction_spin_splitting_meV": 0, "conduction_spin_splitting_coefficient_α_eV_Å": 0}, "structure": {"cell": {"a": 9.851, "b": 6.902, "c": 7.637, "beta": 119.39}, "sites": [["Cd", "2a", 0, 0, 0], ["Cd", "4i", 0.4718, 0, 0.2271], ["Se", "4i", 0.148, 0, 0.73], ["Cl", "4i", 0.2911, 0, 0.3892], ["O", "4i", 0.3443, 0, 0.8784], ["O", "8j", 0.0861, 0.1796, 0.8298]], "relaxed_in": "r²SCAN", "starting_structure": "a calculated one from the Open Quantum Materials Database"}, "ground_state": {"method": "r²SCAN", "program": "dft", "energy_above_hull_meV_per_atom": 23, "magnetic_order": "none"}, "notes_on_the_results": {"notes": ["Without the coupling, neither edge is a threefold level that lies clear of the other bands, so no split-off energy is given."]}, "run_times": {"this_property": ["r²SCAN+SOC single point with band energies (13 atoms, 45 k-points, with a search for the band edges over many further k-points): 14 s on 16 vCPUs (Intel Xeon)."]}}